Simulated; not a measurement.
{"formula": "NaTbP4O12", "space_group": "P2_1/c", "property": "effective masses", "method": {"name": "r²SCAN without spin–orbit coupling or phonons, as the bare bands' conductivity masses, averaged over each edge's carriers at 300 K", "program": "Our DFT code and BoltzTraP2 26.3.1"}, "notes": ["A carrier's mass is the harmonic mean over directions.", "The distance to the next band is the least at one k-point, among the states within 0.1 eV of the edge.", "Real 4f levels, which are left out, can lie within the gap, and then take the place of a band edge.", "Values are capped at 50 mₑ. A heavier mass is only rough, and the interpolation's noise can make it far too light.", "Coordinates of k are in the reciprocal axes of the conventional cell.", "The remaining notes are on the crystal's structure and ground state.", "Tb is calculated as trivalent, with its 4f electrons held in the core, so their moment and levels are left out. Its PAW file is pslibrary's, regenerated with an added f projector that was set by agreement with VASP.", "Tb's filled 4f level can really lie above the anions' bands, and narrow the gap greatly.", "The gap in r²SCAN is usually too narrow, unless a real 4f level lies inside it."], "caution": "Some of these results are doubtful; see the notes after them.", "values": {"electron_mass_mₑ": 0.56, "electron_masses_by_direction_mₑ": {"at 4° from a": 0.54, "at 4° from the normal to the ab plane": 0.56, "along b": 0.57}, "electron_density_of_states_mass_mₑ": 0.55, "effective_density_of_conduction_states_at_300_K_per_cm3": 1e+19, "conduction_bottom_at": "Γ", "distance_to_the_next_conduction_band_eV": 0.51, "hole_mass_mₑ": 8.1, "hole_masses_by_direction_mₑ": {"normal to the ab plane": 3.9, "along b": 11, "along a": "over 50"}, "hole_density_of_states_mass_mₑ": 9.9, "effective_density_of_valence_states_at_300_K_per_cm3": 7.8e+20, "valence_top_at": "near k = (0.26, 0, −0.26)", "distance_to_the_next_valence_band_eV": 0.0}, "structure": {"cell": {"a": 7.167, "b": 13.027, "c": 12.026, "beta": 125.93}, "sites": [["Na", "4e", 0.0624, 0.2226, 0.0627], ["Tb", "4e", 0.4632, 0.2187, 0.9767], ["P", "4e", 0.0058, 0.6028, 0.2565], ["P", "4e", 0.1126, 0.6151, 0.7362], ["P", "4e", 0.3441, 0.6288, 0.1963], ["P", "4e", 0.4316, 0.0911, 0.7005], ["O", "4e", 0.074, 0.5126, 0.7909], ["O", "4e", 0.0943, 0.6269, 0.1649], ["O", "4e", 0.0989, 0.3517, 0.3979], ["O", "4e", 0.1931, 0.6101, 0.4068], ["O", "4e", 0.2041, 0.1669, 0.2961], ["O", "4e", 0.22, 0.8109, 0.3519], ["O", "4e", 0.2936, 0.5807, 0.7065], ["O", "4e", 0.3297, 0.712, 0.1065], ["O", "4e", 0.346, 0.163, 0.5835], ["O", "4e", 0.3519, 0.5216, 0.1347], ["O", "4e", 0.3633, 0.1111, 0.794], ["O", "4e", 0.4757, 0.1328, 0.153]], "relaxed_in": "r²SCAN", "starting_structure": "a measured one from the Crystallography Open Database"}, "ground_state": {"method": "r²SCAN", "program": "our DFT code", "energy_above_hull_meV_per_atom": 0, "magnetic_order_without_4f_moments": "none"}, "notes_on_the_results": {"notes": ["The valence band comes within 0.02 eV of its top at Γ too.", "Holes, whose edge lies at a point near k = (0.26, 0, −0.26): 3.88 mₑ normal to the ab plane, 10.7 along b and 54 along a, with a harmonic mean of 8.11. Their band comes within 0.02 eV of that edge at Γ, where the gap counts as direct. Their density-of-states mass, with all bands and valleys, is 9.92 mₑ. At the edge's own wavevector, the next band lies 0.03 eV lower. Among the states within 0.1 eV of the edge, that vertical distance falls to zero."], "on_the_method": {"known_error": "We have no test on bands as narrow as its holes', whose masses depend strongly on the functional, and whose real carriers often hop as small polarons."}}, "run_times": {"this_property": ["Our DFT code, r²SCAN single point with band energies, 7 runs (72 atoms, 12 k-points): from 12 s (bands at 1 k-point) to 3.8 min (bands at 320 k-points) on 16 vCPUs (AMD EPYC), summing to 12 min.", "BoltzTraP2, band interpolation and Boltzmann transport (72 atoms, 17 bands, 455 irreducible k-points): 16 s on 4 vCPUs (AMD EPYC).", "Together these used 3.3 vCPU-hours."]}}